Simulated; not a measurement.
{"formula": "Ca3PtIn3Ge2", "space_group": "P-62m", "property": "Bader charges", "method": {"name": "r²SCAN, with Bader's analysis of the density", "program": "our DFT code", "known_error": "In our tests on over 100 crystals, our DFT code's and VASP's mean charges of an element differed by 0.01 e in the median, and by about 0.3 e at most, in perchlorates, where our DFT code's match a calculation with all the electrons."}, "notes": ["A Bader charge is not an oxidation state: in a salt it's usually smaller, and in an alloy it also counts how the atoms share the space.", "Our own script averages the atoms' charges, and gives any maximum of the density on a bond between two like atoms of a non-metal or metalloid to those atoms.", "Electrons between the atoms, as in an electride, count as an atom's unless the density has a maximum there.", "The values leave out spin–orbit coupling."], "values": {"mean_charges_e": {"Ca": 1.37, "Pt": -1.63, "In": 0.13, "Ge": -1.43}, "mean_basin_volumes_Å3": {"Ca": 14.2, "Pt": 28.9, "In": 23.7, "Ge": 31.6}}, "structure": {"cell": {"a": 7.339, "c": 4.414}, "sites": [["Ca", "3f", 0.4153, 0, 0], ["Pt", "1a", 0, 0, 0], ["In", "3g", 0.7557, 0, 0.5], ["Ge", "2d", "1/3", "2/3", 0.5]], "relaxed_in": "r²SCAN", "starting_structure": "a calculated one from the Open Quantum Materials Database"}, "ground_state": {"method": "r²SCAN", "program": "our DFT code", "energy_above_hull_meV_per_atom": 0, "magnetic_order": "none"}, "run_times": {"this_property": ["Our DFT code, r²SCAN single point with Bader charges (9 atoms, 539 k-points): 31 s on 4 vCPUs (AMD EPYC)."]}}